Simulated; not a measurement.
{"material": "amorphous Sn₆₆W₁₈Ge₁₆ oxide", "nominal_atomic_percent": {"Ge": 5.03, "O": 68.55, "Sn": 20.75, "W": 5.66}, "how_its_cells_were_made": "The learned potential PET-MAD-S 1.6 cooled 6 melts of about 101 atoms (starting temperature 3200 to 3800 K) at 71 to 83 K/ps, with its pressure corrected to DFT's, to 45% of their starting temperature, and then to 300 K in a few ps. VASP, in r²SCAN+rVV10 without spin, then relaxed each glass's atoms and volume at 0 K. Springs kept the hot anions from pairing. So fast a quench leaves more disorder than a real glass has, and the composition may really crystallise or unmix.", "cell": "Number 4 of 6. One cell's values scatter about the glass's.", "atoms_in_the_cell": {"Ge": 5, "O": 70, "Sn": 21, "W": 6}, "structure": {"method": "A learned potential's quench, last relaxed in r²SCAN+rVV10 by our DFT code.", "cubic_cell_side_angstrom": 11.55, "positions_angstrom": {"Ge": [[7.21, 3.12, 7.08], [2.41, 10.1, 5.68], [6.39, 1.16, 4.43], [6.81, 2.53, 11.26], [4.56, 3.8, 5.54]], "O": [[0.02, 2.63, 3.25], [10.34, 2.21, 6.68], [6.04, 2.69, 5.64], [6.15, 5.62, 2.96], [5.81, 7.54, 4.94], [7.76, 1.53, 7.5], [0.05, 7.07, 0.03], [7.38, 6.44, 8.04], [2.75, 1.83, 10.62], [5.76, 9.7, 7.97], [2.72, 8.03, 11.45], [2.43, 6.07, 6.48], [7.4, 10.92, 2.67], [0.03, 9.24, 10.18], [8.44, 8.29, 9.77], [4.19, 11.33, 0.26], [10.32, 0.05, 5.13], [8.05, 10.76, 8.31], [8.06, 2.37, 10.11], [10.48, 2.45, 9.31], [6.38, 11.44, 5.59], [4.56, 1.17, 7.94], [3.38, 8.84, 6.38], [3.86, 4.94, 9.3], [6.88, 10.14, 0.27], [4.95, 9.41, 2.13], [10.2, 0.21, 1.6], [3.4, 6.65, 3.78], [0.47, 0.12, 10.54], [6.08, 3.69, 8.23], [7.92, 1.79, 3.9], [1.24, 1.35, 5.6], [6.68, 5.8, 10.26], [11.07, 5.0, 1.71], [8.16, 6.07, 5.2], [4.1, 3.75, 3.9], [3.27, 3.31, 6.66], [6.92, 1.23, 0.92], [4.55, 7.16, 7.83], [0.68, 9.82, 1.36], [4.73, 6.24, 0.84], [1.04, 10.47, 6.76], [11.52, 7.39, 2.77], [1.96, 8.7, 8.84], [5.13, 2.54, 10.67], [8.55, 4.17, 6.93], [1.42, 6.35, 9.42], [3.49, 11.45, 5.67], [1.63, 3.87, 9.73], [9.65, 8.78, 1.0], [9.84, 5.64, 8.93], [10.71, 11.44, 8.08], [0.42, 2.57, 0.39], [10.5, 9.77, 3.56], [6.78, 7.72, 0.92], [9.13, 11.08, 10.63], [3.15, 10.79, 9.08], [8.03, 8.41, 3.6], [0.45, 4.36, 7.22], [6.17, 0.16, 9.68], [1.42, 1.16, 8.24], [9.24, 2.81, 1.56], [3.12, 4.14, 1.22], [1.78, 9.49, 4.17], [5.17, 0.96, 3.22], [8.46, 6.19, 2.37], [5.18, 5.27, 6.23], [5.18, 8.68, 10.22], [8.81, 6.03, 11.39], [6.68, 3.85, 0.84]], "Sn": [[10.7, 10.51, 0.13], [5.58, 5.58, 8.43], [6.29, 0.03, 7.53], [1.03, 10.61, 8.86], [4.0, 6.97, 5.7], [8.53, 1.02, 2.18], [2.87, 1.37, 6.85], [4.27, 0.67, 10.05], [4.0, 8.97, 8.5], [7.85, 9.19, 1.77], [5.55, 11.31, 1.64], [7.04, 9.85, 9.85], [6.97, 5.75, 0.92], [4.77, 8.24, 0.57], [2.11, 4.98, 8.04], [9.07, 0.83, 9.12], [3.42, 3.73, 10.89], [0.81, 2.05, 10.04], [4.1, 5.27, 2.57], [10.27, 3.89, 7.85], [10.12, 6.73, 1.37]], "W": [[11.26, 0.71, 6.37], [10.99, 3.21, 1.75], [7.22, 6.84, 4.03], [8.37, 6.51, 9.56], [0.39, 9.11, 2.99], [1.26, 7.76, 10.46]]}}, "density": {"method": "The volume that VASP's r²SCAN+rVV10 gave after the learned potential's quench.", "known_error": "It was 4% from the measured density (root mean square) in 45 oxide glasses and dense films.", "g_per_cm3": 5.47}, "thermal_conductivity": {"method": "Calculated by the harmonic theory of Allen and Feldman, in r²SCAN+rVV10 without spin, by our plane-wave PAW DFT code. That relaxed the cell's atoms again at its volume, to 0.003 eV/Å, and found its force constants by perturbation theory, at 500 eV and Γ. They were interpolated to 4×4×4 wavevectors, with the long-ranged forces of the Born charges. A mode's diffusivity sums its couplings to the others by the heat flux, and we gave that sum's delta function a Gaussian's standard deviation of 1 meV, which is four spacings of the lower half of the modes. The modes have Bose–Einstein statistics, and the structure is frozen at every temperature. Anharmonicity, the long free paths of sound waves, any electrons' heat and a film's interfaces are left out.", "known_error": "It usually reads low, and it failed its check on films. For about 55 bulk oxide glasses at room temperature, it gave a median 0.8 of the measured value, and 0.65 to 1.1 for eight in ten. About a quarter of those were measured as diffusivities, which we multiplied by our own heat capacities. For 19 oxide and nitride films the median was 0.8 too, but that range was 0.5 to 1.6, and it predicted the changes between one laboratory's films no better than assuming none. In–Zn and In–Ga–Zn oxides read 0.45 to 0.75, and no oxide of Hf or Zr could be checked. Other temperatures are nearly unchecked, and the cold values can be much lower still, as Si₃N₄'s was at 100 K.", "at_300_k_w_per_m_k": 0.506, "along_x_y_and_z_at_300_k_w_per_m_k": [0.518, 0.556, 0.443], "by_temperature_w_per_m_k": {"100 K": 0.302, "150 K": 0.386, "200 K": 0.441, "250 K": 0.478, "300 K": 0.506, "400 K": 0.54, "500 K": 0.561, "600 K": 0.573}}, "dielectric_response": {"method": "Perturbation theory in r²SCAN+rVV10 by our DFT code, on a shifted 2×2×2 mesh, with the ions' part from the harmonic modes at Γ. One soft mode can dominate that part in a cell.", "known_error": "These weren't themselves checked against measurements. In 356 oxide cells both constants were a median 2% above those of a method in VASP, whose static constant erred by about 25% against measured oxides. That one was 1.6 to 1.8 times too high for five of nine films with much La or Zr, and only 0.4 to 0.6 of the four highest measured constants, those of Nb₂O₅, SrTa₂O₆, LaLuO₃ and a bismuth borate.", "electronic_dielectric_constant": 3.45, "static_dielectric_constant": 9.17, "mean_born_charges_e": {"Ge": 3.5, "O": -1.84, "Sn": 4.05, "W": 4.44}}, "run_times": ["r²SCAN+rVV10 relaxation, perturbation theory with a field and Allen–Feldman sums in our DFT code (102 atoms): 798 s on 16 vCPUs (AMD EPYC)."]}